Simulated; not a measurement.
{"formula": "CsBe2Cl5", "space_group": "C2", "property": "electric field gradients and quadrupole couplings", "method": {"name": "r²SCAN+rVV10", "program": "dft", "known_error": "In our tests on 74 crystals, 83 quadrupole couplings of various elements lay typically 10% from the measured ones, and within 25% four times in five, though small ones can be far off."}, "notes": ["The gradients are for atoms at rest. Vzz is the tensor's principal value of largest size. A coupling is the size of eQVzz/h, for the isotope's tabulated quadrupole moment Q (Stone, IAEA, INDC(NDS)-0833, 2021). A site's number counts its element's sites in the structure's order.", "The remaining notes are on the crystal's structure and ground state.", "The gap of a halide in r²SCAN+rVV10 is typically 25 to 35% too narrow, by our tests."], "caution": "Some of these results are doubtful; see the notes after them.", "structure": {"cell": {"a": 10.476, "b": 5.195, "c": 7.261, "beta": 100.38}, "sites": [["Cs", "2a", 0, 0, 0], ["Be", "4c", 0.1657, 0.6779, 0.5855], ["Cl", "2b", 0, 0.8965, 0.5], ["Cl", "4c", 0.165, 0.4981, 0.8208], ["Cl", "4c", 0.1839, 0.4433, 0.3655]], "relaxed_in": "r²SCAN+rVV10", "starting_structure": "a guess, made by putting other elements into another crystal's structure, and relaxing or resizing it with learned potentials"}, "values": {"sites": {"Cs": {"Vzz_1e21_V_per_m2": -3.57, "asymmetry": 0.84, "isotope": "133Cs", "quadrupole_coupling_size_MHz": 0.296, "highest_NQR_line_MHz": 0.059}, "Be": {"Vzz_1e21_V_per_m2": -0.28, "asymmetry": 0.3, "isotope": "9Be", "quadrupole_coupling_size_MHz": 0.357, "highest_NQR_line_MHz": 0.181}, "Cl1": {"Vzz_1e21_V_per_m2": 9.56, "asymmetry": 0.71, "Vzz_axis": "at 33° to its shortest bond (to Be)", "isotope": "35Cl", "quadrupole_coupling_size_MHz": 18.9, "highest_NQR_line_MHz": 10.2}, "Cl2": {"Vzz_1e21_V_per_m2": 9.77, "asymmetry": 0.13, "Vzz_axis": "towards a neighbouring Be", "isotope": "35Cl", "quadrupole_coupling_size_MHz": 19.3, "highest_NQR_line_MHz": 9.68}, "Cl3": {"Vzz_1e21_V_per_m2": 10.4, "asymmetry": 0.95, "Vzz_axis": "at 32° to its shortest bond (to Be)", "isotope": "35Cl", "quadrupole_coupling_size_MHz": 20.6, "highest_NQR_line_MHz": 11.7}}}, "ground_state": {"method": "r²SCAN+rVV10", "program": "dft", "energy_above_hull_meV_per_atom": 0, "magnetic_order": "none"}, "notes_on_the_results": {"notes": ["By Löwdin's projections, Cl1's p orbital along the axis of Vzz holds 1.62 electrons, and the two across it 1.83 each on average; Cl2's p orbital along the axis of Vzz holds 1.68 electrons, and the two across it 1.86 each on average; Cl3's p orbital along the axis of Vzz holds 1.61 electrons, and the two across it 1.84 each on average. These counts move charge from anions to cations, so they compare only between sites with like neighbours, and to about 0.03 electron. In our tests such counts followed large changes of a gradient, but not always those of about 10%.", "Where the asymmetry is near 1, Vzz's sign and axis say little."]}, "run_times": {"this_property": ["r²SCAN+rVV10 single point with electric field gradients (8 atoms, 200 k-points): 33 s on 4 vCPUs (Intel Xeon).", "r²SCAN+rVV10 single point (8 atoms, 200 k-points): 38 s on 4 vCPUs (Intel Xeon).", "Together these used 4.7 vCPU-minutes."]}}